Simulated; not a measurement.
{"formula": "SrPtRhO6", "space_group": "P312", "property": "dielectric response", "method": {"name": "PBEsol+U (U = 3.5 eV on Rh) perturbation theory, at 0 K, in its magnetic order", "program": "dft", "known_error": "In our tests of PBEsol on magnetic insulators, nearly all with a U, the electronic permittivity was typically 17% above the measured one (17 crystals, whose mean errors ran from 5 to 40%), and the static one typically 15% off, mostly too high, and at worst by about 43% (19, many measured at room temperature), but no tested crystal had a moment on a 4d or 5d metal."}, "notes": ["The remaining notes are on the crystal's structure and ground state.", "The ground state's two gaps alone don't show whether spin–orbit coupling has inverted the bands.", "The magnetic orders were compared without spin–orbit coupling, which is strong on Rh, and can change which is lowest.", "r²SCAN can choose the wrong magnetic order, or give one to a crystal that really has none."], "caution": "Some of these results are doubtful; see the notes after them.", "structure": {"cell": {"a": 5.207, "c": 5.342}, "sites": [["Sr", "1a", 0, 0, 0], ["Pt", "1d", "1/3", "2/3", 0.5], ["Rh", "1f", "2/3", "1/3", 0.5], ["O", "6l", 0.3732, 0.004, 0.3004]], "relaxed_in": "r²SCAN", "starting_structure": "a calculated one from the Alexandria database"}, "values": {"static_permittivity": null, "electronic_permittivity": null, "ionic_permittivity": null, "refractive_index": null, "principal_refractive_indices": null, "birefringence": null, "reflectance_below_the_gap": null, "electronic_polarisability_Å3_per_formula_unit": null, "static_permittivity_tensor": null, "electronic_permittivity_tensor": null, "born_charges_e": null, "infrared_active_frequencies_cm-1": null, "permittivity_that_each_adds": null, "other_optical_frequencies_cm-1": null, "highest_polar_longitudinal_frequency_cm-1": null}, "ground_state": {"method": "r²SCAN", "program": "dft", "energy_above_hull_meV_per_atom": 47, "magnetic_order": "antiferromagnetic"}, "notes_on_the_results": {"notes": ["In r²SCAN the gap is under 0.3 eV, so the crystal was relaxed again in PBEsol+U, with a U of 3.5 eV on Rh. These results are for that crystal, and the structure that is given is the one from which it began. The new cell is 1.3% smaller, and its gap on the k-mesh is 0.07 eV.", "The numbers that follow are only as calculated, and are too unsure to count as results. In PBEsol+U the gap is only 0.06 eV, under our limit of 0.1 eV, below which the response to a field may not be converged.", "The k-mesh may be coarse for the vibrations. It wasn't refined further, since a small error in their forces would change the static permittivity by under 4%.", "Electronic permittivity ε∞, with the ions held: 58.83 in the plane of a and b and 13.99 along c, with a mean of 43.89. Well below the gap and above the vibrations, the mean gives a refractive index of 6.625, and the birefringence is 3.929, with the lower index for a field along c. The least direct gap is only 0.16 eV in PBEsol+U, whose gaps are usually too narrow, so the electronic permittivity and the figures that grow with it may be too large. In our tests r²SCAN's ε∞ was 7% above measurement in GaAs, but 29% in Cu₂O, whose band edge has d states.", "Born charges in e, as means over directions: Sr +2.40 (principal values +1.27, +1.27 and +4.66), Pt +5.92 (principal values +2.27, +7.74 and +7.74), Rh +2.53 (principal values +2.32, +2.32 and +2.97), O −1.81 (principal values −3.26, −1.67 and −0.51).", "Static permittivity, with the ions free and the cell held: 67.0 in the plane of a and b and 24.0 along c, with a mean of 52.7. Of the 8.81 that the ions add to the mean permittivity, 2.74 comes from the vibration at 117 cm⁻¹ (kinetic energy 67% Sr and 26% O), 1.70 from that at 282 cm⁻¹ (76% O and 18% Pt) and 0.81 from that at 240 cm⁻¹ (69% O, 16% Rh and 14% Pt). The polar vibrations' mean frequency, weighted by what each adds and taken over inverse squares, is 175 cm⁻¹.", "Optical vibrations at Γ, without the longitudinal shift, in cm⁻¹: 117*, 122* (×2), 198*, 240* (×2), 242*, 282* (×2), 300* (×2), 324, 469* (×2), 524*, 538* (×2), 539, 557* (×2), 571*, 596* (×2), 646. Those marked * are infrared-active. The lowest optical vibration's kinetic energy is 67% Sr and 26% O, and the highest one's 100% O. With the field that a long polar wave brings, the polar vibrations reach 600 cm⁻¹ at most, so the highest frequency is still the 646 of one that isn't polar.", "Spin–orbit coupling may invert the bands, and these values, which leave it out, could then be far off.", "The remaining notes are on the crystal's structure and ground state.", "Without a U, the gap in r²SCAN of a compound with moments on an open d shell can be several times too narrow."]}, "run_times": {"this_property": ["PBEsol+U single point, 8 runs (18 atoms, spin-polarised): from 13 s to 22 s (both of those: 32 k-points, light settings) on 4 vCPUs (Intel Xeon), summing to 2.2 min.", "PBEsol+U single point (18 atoms, 500 k-points, spin-polarised): 19 s on 16 vCPUs (Intel Xeon).", "PBEsol+U search for the lowest filling of the orbitals, 2 runs (18 atoms, 12 k-points, spin-polarised, light settings): 11 to 14 s each on 4 vCPUs (Intel Xeon).", "PBEsol+U relaxation (18 atoms, 196 k-points, spin-polarised, 5 steps): 13 s on 16 vCPUs (AMD EPYC).", "PBEsol+U single point with band energies, 4 runs (18 atoms, 500 k-points, spin-polarised): from 12 s (bands at 21 k-points) to 45 s (bands at 146 k-points) on 16 vCPUs, summing to 92 s.", "PBEsol+U DFPT Γ-point phonons, permittivity and Born charges with their ground state (18 atoms, 196 k-points, 484-point k-mesh for the density and further k-points of its own for the field's response, spin-polarised): 4.2 min on 32 vCPUs (Intel Xeon).", "Together these used 3.0 vCPU-hours."]}}